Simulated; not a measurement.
{"formula": "NaAu(IO3)4", "space_group": "P1", "property": "orbital make-up of the electronic states", "method": {"name": "r²SCAN, with Löwdin's projections of the states", "program": "our DFT code", "known_error": "In our tests on 61 crystals, our DFT code and VASP agreed within 0.05 eV on a centre and 1 point on a share nine times in ten, but another choice of orbitals often changes a share by 10 to 60% of itself, and typically moves a centre by 0.1 eV, or by 0.3 for an early metal's d and 0.7 for a metal's p."}, "notes": ["Our DFT code projects the states on free atoms' orbitals, made orthogonal by Löwdin's method, and our own script averages over energy, so counts and shares are approximate.", "A shell's centre is the mean energy of the middle 80% of its filled states, over all its element's atoms, and its marks are the means around their 10% and 90% points. Its count includes its share of the bonds, so a formally empty shell has one too.", "What a shell has below the lowest energy that is counted, as in the 2s bands of N, O and F, is left out, so its count can be short.", "Energies are from the valence-band top, and states are counted down to −12 eV. A shell may have gaps between its marks, so its centre is a mean and needn't be a level. Weight in a distant band can pull a mark far out, and the centre too.", "The shares of the highest filled and the lowest empty state are means over any states that are degenerate with them. Those within 0.3 eV can differ, since a flatter band nearby can outweigh that state.", "The rest of the states lies in shells that aren't named, such as most elements' outer s, or in no orbital, as between the atoms. Most metals' empty p shells aren't projected on, so their neighbours' counts and shares take in part of that weight.", "These states are calculated without spin–orbit coupling, which would split Au 5d and I 5p.", "The remaining notes are on the crystal's structure and ground state.", "A real form can lie above another if it is made at high pressure or temperature. DFT can also misrank two forms, as r²SCAN puts rutile above anatase, and hcp Co above bcc.", "In our tests on compounds of Rh, Ir, Pd, Pt or Au with oxygen or a halogen, the gap in r²SCAN was typically 30 to 50% narrower than HSE06's, which may itself be too wide."], "values": {"filled_shells": {"Au 5d": {"electrons_per_atom": 8.8, "centre_eV": -3.4, "lower_mark_eV": -6.3, "upper_mark_eV": -0.8}, "I 5p": {"electrons_per_atom": 2.3, "centre_eV": -4.89, "lower_mark_eV": -7.5, "upper_mark_eV": -2.0}, "O 2p": {"electrons_per_atom": 4.9, "centre_eV": -2.28, "lower_mark_eV": -5.8, "upper_mark_eV": -0.4}}, "shares_within_0.3_eV_of_the_valence_band_top_percent": {"O 2p": 79, "Au 5d": 9, "I 5p": 4, "the rest": 7}, "shares_within_0.3_eV_of_the_conduction_band_bottom_percent": {"O 2p": 46, "Au 5d": 35, "I 5p": 10, "the rest": 9}, "shares_of_the_highest_filled_state_percent": {"O 2p": 76, "Au 5d": 12, "I 5p": 4, "the rest": 8}, "shares_of_the_lowest_empty_state_percent": {"O 2p": 44, "Au 5d": 33, "I 5p": 12, "the rest": 10}}, "structure": {"cell": {"a": 5.56, "b": 7.022, "c": 8.223, "alpha": 106.17, "beta": 95.71, "gamma": 110.17}, "sites": [["Na", "1a", -0.0083, -0.007, 0.0094], ["Au", "1a", 0.2297, 0.0044, 0.464], ["I", "1a", 0.3263, 0.6311, 0.1607], ["I", "1a", 0.331, 0.7065, 0.6967], ["I", "1a", 0.6397, 0.3518, 0.8476], ["I", "1a", 0.708, 0.3058, 0.3309], ["O", "1a", 0.0369, 0.382, 0.0881], ["O", "1a", 0.089, 0.7833, 0.5749], ["O", "1a", 0.1112, 0.7863, 0.2296], ["O", "1a", 0.1803, 0.7228, 0.8811], ["O", "1a", 0.3134, 0.233, 0.691], ["O", "1a", 0.3508, 0.2209, 0.3452], ["O", "1a", 0.4657, 0.6452, 0.3725], ["O", "1a", 0.4893, 0.3127, 0.0283], ["O", "1a", 0.6051, 0.9645, 0.7715], ["O", "1a", 0.6492, 0.6214, 0.8821], ["O", "1a", 0.7081, 0.046, 0.221], ["O", "1a", 0.8456, 0.3395, 0.5509]], "relaxed_in": "r²SCAN", "starting_structure": "a measured one from the Crystallography Open Database"}, "ground_state": {"method": "r²SCAN", "program": "our DFT code", "energy_above_hull_meV_per_atom": 7, "magnetic_order": "none"}, "notes_on_the_results": {"notes": ["The remaining notes are on the crystal's structure and ground state.", "The crystal lies 7 meV per atom above another structure of this formula, a measured one (COD 4336341) in space group P2_1/c."]}, "run_times": {"this_property": ["Our DFT code, r²SCAN single point with density of states (18 atoms, 80 k-points, 792-point k-mesh for the density of states): 2.0 min on 16 vCPUs (AMD EPYC)."]}}